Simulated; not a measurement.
{"formula": "Ca4GeP4", "space_group": "P4_2/nmc", "property": "point defect", "of": {"defect": "Li on Ca's site"}, "method": {"name": "r²SCAN supercell at one k-point, searched from several starting structures in PBEsol, corrected for its size, and set against HSE06's band edges", "program": "VASP 6.6.1, with our DFT code for the band edges and the permittivity, and pydefect 0.10.1 for the correction", "known_error": "Twenty-four acceptors' levels were 0.26 eV from measured ones on average, and mostly too deep, and localised holes were up to 0.8 eV too deep; formation energies were 0.5 eV off for Schottky and Frenkel pairs, nearly all in halides, and a like calculation of neutral oxygen vacancies was 0.8 eV off."}, "notes": ["Only the nearest neighbours are listed, so longer bonds may be left out."], "caution": "Some of these results are doubtful; see the notes after them.", "values": {"host_band_gap_eV": 0.81, "stable_charges": [0, -1], "further_charges_may_be_stable": true, "transition_levels": [{"charges": "0/-1", "above_valence_band_eV": 0.25, "below_conduction_band_eV": 0.56}], "formation_energy_with_fermi_level_at_valence_band_top_eV": {"+1": 2.03, "0": 1.67, "-1": 1.91}, "formation_energy_with_fermi_level_in_mid_gap_eV": 1.51, "growth_for_these_energies": {"favours_the_defect": "most", "chemical_potentials_from_elements_at_0_K_eV": {"Li": -1.03, "Ca": -1.77}, "in_equilibrium_with": ["the phases into which the crystal would decompose, in its place", "elemental Ge", "solid CaP from the Materials Project", "solid Ca₃Ge₂P₄ from the Materials Project", "solid LiCaP from the Materials Project"]}, "unpaired_electrons": {"0": 1, "-1": 0}}, "structure": {"origin_choice": 2, "cell": {"a": 8.295, "c": 6.191}, "sites": [["Ca", "8g", 0.25, 0.0184, 0.5696], ["Ge", "2a", 0.75, 0.25, 0.75], ["P", "8g", 0.25, 0.517, 0.0369]], "relaxed_in": "r²SCAN", "starting_structure": "a calculated one from the Alexandria database"}, "ground_state": {"method": "r²SCAN", "program": "our DFT code", "energy_above_hull_meV_per_atom": 26, "magnetic_order": "none"}, "notes_on_the_results": {"notes": ["Charges from +1 to −1 were calculated, in a supercell of 54 atoms whose images lie 10.4 Å apart. There, at one mean-value k-point, away from Γ, VASP relaxed ten defect structures with PBEsol, and then, with r²SCAN, the best at each charge that the defect held. A relaxation stops, often at its first step in the second functional, once it is predicted to gain under 4 meV more in the first or 8 meV in the second, and that gain is counted. One that runs out of steps may have up to 50 meV left. The size correction (after Kumagai and Oba) uses a static permittivity of 15.6 to 17.4 by axis, from our DFT code's perturbation theory with r²SCAN. That functional gives this crystal a direct gap of only 0.42 eV, so the permittivity is a rough one, from a coarse k-mesh that avoids the points of high symmetry.", "Aligned by the mean electrostatic potential, HSE06's valence-band top lies 0.26 eV below r²SCAN's, and its conduction-band bottom 0.12 eV above r²SCAN's, whose gap is 0.43 eV with the supercell's settings. Unless it is said below, a deep level stays put while those edges move, so its depth changes by that edge's shift.", "At the level (0/−1) the hole is localised on a pair of P that were 4.14 Å apart, though it is at the point of spreading. Its energy is taken from the orbital that it empties, in the distorted cell with that orbital filled, since r²SCAN would spread it out, and moves with the valence-band top from r²SCAN to HSE06. In our tests holes that spread this far over their neighbours came out 0.2 to 0.3 eV too deep in a cell of the usual size. So this acceptor may really be shallow. It isn't known whether the defect can turn positive, since no starting structure put a second hole into the first one's distortion.", "At a charge of −1, it has 5 P at 2.70 to 3.12 Å and 1 Ge at 2.97 Å, where Ca had 6 P at 2.91 to 3.31 Å and 1 Ge at 2.98 Å (of which 1 P is now 3.66 Å away). At a charge of 0 the defect has the localised hole. It is shared by two P, which close from 4.14 to 3.94 Å and hold 25% of its orbital each. Farther out, one Li at 3.10 Å moves most, by 0.32 Å.", "At a charge of +1 it or the atoms near it can rearrange, but the best such structure that was found misses being stable by 0.37 eV where it comes nearest: it has 6 P at 2.70 to 3.49 Å and 1 Ge at 2.94 Å, where Ca had 6 P at 2.91 to 3.31 Å and 1 Ge at 2.98 Å, and 2 P atoms have moved 0.9 Å off their sites, and two P have formed a bond of 2.33 Å.", "These energies put the crystal 21 meV per atom above its competing phases of other formulas, which is within the functional's error, so it is taken as level with them, which narrows the chemical potentials' range or fixes them.", "The following capture's numbers are only for information, and aren't settled, since the carrier is loosely trapped, and in GaN such a one's emission came out 0.8 eV too low. At a charge of 0 the defect can capture an electron from the conduction-band bottom, which frees 0.56 eV. The atoms then move, by 2.0 amu^½ Å in mass-weighted distance, and give 0.22 eV to phonons, so the emission peaks at 0.34 eV. Of that relaxation, 0.10 eV is the correction for the cell's size, mostly for the ions' polarisation beyond it. The motion and its forces are only those within the cell. By the forces that set off that motion, the phonons' mean energy is 27 meV, and so the Huang–Rhys factor is 7.9. That makes the band 0.18 eV wide at half its height in the cold, and 0.26 eV at 300 K. The two states' parabolas cross 0.13 eV up, which is the classical barrier to capture without light. Any error in HSE06's gap passes into these energies.", "Whether the perfect crystal traps a hole as deeply isn't known.", "The remaining notes are on the crystal's structure and ground state.", "The crystal lies 26 meV per atom above another structure of this formula, one built by analogy with a form of Ca₄SiP₄, in space group P-43n.", "In r²SCAN, a gap as narrow as this crystal's is often half the real one, or less."]}, "run_times": {"this_property": ["Our DFT code, r²SCAN single point (18 atoms, 24 k-points): 12 s on 4 vCPUs (AMD EPYC).", "Our DFT code, HSE06 single point with band energies (18 atoms, 54 k-points, bands at 2 k-points): 2.9 min on 16 vCPUs (AMD EPYC).", "Our DFT code, r²SCAN single point with band energies (18 atoms, 54 k-points, bands at 4 k-points): 13 s on 4 vCPUs (AMD EPYC).", "Our DFT code, r²SCAN DFPT permittivity and Born charges with their ground state (18 atoms, 36 k-points): 2.4 min on 16 vCPUs (AMD EPYC).", "Our DFT code, r²SCAN DFPT Γ-point phonons with their ground state (18 atoms, 36 k-points): 11 min on 16 vCPUs (AMD EPYC).", "pydefect, finite-size charge corrections, 13 runs: 2 to 3 s each on 4 vCPUs (AMD EPYC), summing to 27 s.", "Its runs, timed or not, include those on the perfect crystal, and any on an element, but not those behind its hull of competing phases."]}}